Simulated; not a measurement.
{"formula": "HfTi5C5", "space_group": "C2/m", "property": "surface energy and work function", "of": {"face": "(0 0 1)", "terminations": ["Ti, with TiC at 0.96 Å beneath it as cut", "TiC, with C at 0.97 Å beneath it as cut"]}, "method": {"name": "r²SCAN on a slab", "program": "dft", "known_error": "In our r²SCAN tests, work functions were 0.2 eV too low on average and up to 0.7 (37 faces of 16 crystals), and five elements' mean surface energies within 21% of measurement; compounds' are untested."}, "notes": ["The surface stress is rough: in our test on one face of a metal, it went from 0.8 to 1.9 N/m with the mesh and the thickness.", "The cut breaks 41.7 Ti–Ti (3.00 to 3.23 Å), 18.5 Ti–C (2.10 to 2.19 Å) and 4.6 Hf–Ti (3.11 Å) bonds per nm², for the two new faces together.", "The slab's two sides differ, so its energy and stress are their means, and any pair of numbers is in the order of the terminations.", "The slab is bare and stoichiometric. A learned potential (PET-OMat) chose its cut and starting positions, from which r²SCAN relaxed it, with its middle held. A reconstruction may have been missed, and no other thickness was tried.", "The values leave out spin–orbit coupling."], "structure": {"cell": {"a": 9.813, "b": 4.397, "c": 6.217, "beta": 108.45}, "sites": [["Hf", "2a", 0, 0, 0], ["Ti", "2c", 0, 0, 0.5], ["Ti", "4i", 0.3226, 0, 0.6693], ["Ti", "4i", 0.3287, 0, 0.1532], ["C", "2b", 0, 0.5, 0], ["C", "4i", 0.1696, 0, 0.8277], ["C", "4i", 0.1704, 0, 0.3435]], "relaxed_in": "r²SCAN", "starting_structure": "a calculated one from the Alexandria database", "slab": {"atoms": 22, "thickness_A": 11.8, "surface_cell": {"a": 4.4, "b": 5.38, "gamma": 114.1}}}, "values": {"mean_surface_energy_J_per_m2": 2.6, "work_function_eV": [2.7, 4.22], "mean_tensile_surface_stress_averaged_over_directions_N_per_m": 0.5, "outer_atoms_move_out_from_slab_middle_A": [{"Ti": -0.17}, {"Ti": -0.1, "C": -0.05}]}, "ground_state": {"method": "r²SCAN", "program": "dft", "energy_above_hull_meV_per_atom": 75, "magnetic_order": "none"}, "notes_on_the_results": {"notes": ["Another cut of this face gives 2.59 J/m²."]}, "run_times": {"this_property": ["The learned potential PET-OMat, first guess at the structure, which DFT may not use (11 atoms): 14 s on 4 vCPUs (AMD EPYC).", "The learned potential PET-OMat, screening and relaxations of candidate slabs, 3 runs (at most 112 atoms): from 46 s (1 face) to 3.0 min (15 faces) on 16 vCPUs, summing to 5.0 min.", "r²SCAN relaxation in a fixed cell, 4 runs (cell with vacuum): from 55 s (55 atoms, 24 k-points, 5 steps) to 1.7 min (44 atoms, 36 k-points, 6 steps) on 16 vCPUs (Intel Xeon), summing to 5.1 min.", "r²SCAN single point, 8 runs: from 30 s (11 atoms, 1,620 k-points) to 2.3 min (33 atoms, 104 k-points, cell with vacuum) on 16 vCPUs (Intel Xeon), summing to 9.2 min.", "Together these used 5.2 vCPU-hours.", "These runs were for 4 cuts of its faces together."]}}